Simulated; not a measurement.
{"formula": "LaCu2SnSb", "space_group": "P4/nmm", "property": "orbital make-up of the electronic states", "method": {"name": "r²SCAN, with Löwdin's projections of the states", "program": "our DFT code", "known_error": "In our tests on 61 crystals, our DFT code and VASP agreed within 0.05 eV on a centre and 1 point on a share nine times in ten, but another choice of orbitals often changes a share by 10 to 60% of itself, and typically moves a centre by 0.1 eV, or by 0.3 for an early metal's d and 0.7 for a metal's p."}, "notes": ["Our DFT code projects the states on free atoms' orbitals, made orthogonal by Löwdin's method, and our own script averages over energy, so counts and shares are approximate.", "A shell's centre is the mean energy of the middle 80% of its filled states, over all its element's atoms, and its marks are the means around their 10% and 90% points. Its count includes its share of the bonds, so a formally empty shell has one too.", "Energies are from the Fermi level, and states are counted down to −12 eV, or −17 for La 5d, Sn 5s, Sn 5p, Sb 5s and Sb 5p. A shell may have gaps between its marks, so its centre is a mean and needn't be a level. Weight in a distant band can pull a mark far out, and the centre too.", "Densities of states are of both spins, and are converged to about 5%, except beside narrow peaks and in dips. Those at the Fermi level are averaged over about 0.1 eV, so beside a steep edge they take in its tail.", "The rest of the states lies in shells that aren't named, such as most elements' outer s, or in no orbital, as between the atoms. Most metals' empty p shells aren't projected on, so their neighbours' counts and shares take in part of that weight.", "The d shell of La is wide enough to take in part of the neighbours' states, so its weight in the filled states and at the Fermi level can be too high.", "The f shell of La is empty in the free atom, so its count is mixed in from other states, and its weight in the filled states and at the Fermi level depends much on the projection.", "These states are calculated without spin–orbit coupling, which would split Sb 5p and Sn 5p.", "The remaining notes are on the crystal's structure and ground state.", "r²SCAN puts grey tin, the reference for Sn, about 0.1 eV per atom too far below white tin, the metal (against the real difference in Mehl et al., arXiv:2010.07168). So a metal's formation energy can be about 0.1 eV too high for each Sn atom, as our fit to measured intermetallics also finds, with a wide scatter. That changes its energy above the hull only where elemental Sn is a competing phase."], "values": {"filled_shells": {"La 5d": {"electrons_per_atom": 2.2, "centre_eV": -2.85, "lower_mark_eV": null, "upper_mark_eV": -0.7}, "La 4f": {"electrons_per_atom": 0.2, "centre_eV": -1.78, "lower_mark_eV": -4.9, "upper_mark_eV": -0.3}, "Cu 3d": {"electrons_per_atom": 9.8, "centre_eV": -3.55, "lower_mark_eV": -4.4, "upper_mark_eV": -2.5}, "Sn 5s": {"electrons_per_atom": 1.4, "centre_eV": -7.71, "lower_mark_eV": -10.3, "upper_mark_eV": -2.2}, "Sn 5p": {"electrons_per_atom": 2.9, "centre_eV": -3.38, "lower_mark_eV": null, "upper_mark_eV": -0.9}, "Sb 5s": {"electrons_per_atom": 1.5, "centre_eV": -10.34, "lower_mark_eV": -11.1, "upper_mark_eV": -6.3}, "Sb 5p": {"electrons_per_atom": 3.9, "centre_eV": -3.64, "lower_mark_eV": -5.7, "upper_mark_eV": -1.1}}, "states_at_the_fermi_level_per_eV_per_atom": 0.1, "mean_states_per_eV_per_atom_in_ranges_from_the_fermi_level": {"−1.5 to 0 eV": 0.35, "−0.3 to 0 eV": 0.22, "0 to 0.3 eV": 0.078, "0 to 1.5 eV": 0.58}, "shares_at_the_fermi_level_percent": {"Sn 5p": 25, "La 5d": 24, "Sb 5p": 14, "Cu 3d": 13, "Sn 5s": 9, "La 4f": 7, "Sb 5s": 1, "the rest": 8}, "states_at_the_fermi_level_per_eV_per_atom_of_its_element": {"La 5d": 0.12, "La 4f": 0.038, "Cu 3d": 0.032, "Sn 5s": 0.044, "Sn 5p": 0.13, "Sb 5s": 0.003, "Sb 5p": 0.071}}, "structure": {"origin_choice": 2, "cell": {"a": 4.471, "c": 10.761}, "sites": [["La", "2c", 0.25, 0.25, 0.2449], ["Cu", "2a", 0.75, 0.25, 0], ["Cu", "2c", 0.25, 0.25, 0.6333], ["Sn", "2b", 0.75, 0.25, 0.5], ["Sb", "2c", 0.25, 0.25, 0.8684]], "relaxed_in": "r²SCAN", "starting_structure": "a calculated one from the Open Quantum Materials Database"}, "ground_state": {"method": "r²SCAN", "program": "our DFT code", "energy_above_hull_meV_per_atom": 17, "magnetic_order": "none"}, "notes_on_the_results": {"notes": ["Part of La 5d lies far down, among the s bands, which pull its lower mark down to −7.8 eV, so that isn't given as a value.", "Part of Sn 5p lies far down, among the s bands, which pull its lower mark down to −7.4 eV, so that isn't given as a value.", "Within 1.5 eV of the Fermi level the density of states, per eV and atom and averaged over about 0.1 eV, is highest (2.17) at the upper end of that range. Within 1.5 eV of the Fermi level it is lowest (0.057) at +0.10 eV."]}, "run_times": {"this_property": ["Our DFT code, r²SCAN single point with density of states (10 atoms, 256 k-points, 1,350-point k-mesh for the density of states): 22 s on 16 vCPUs (AMD EPYC)."]}}